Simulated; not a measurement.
{"formula": "V2WS6", "space_group": "C2/m", "property": "orbital make-up of the electronic states", "method": {"name": "r²SCAN+rVV10, with Löwdin's projections of the states", "program": "our DFT code", "known_error": "In our tests on 61 crystals, our DFT code and VASP agreed within 0.05 eV on a centre and 1 point on a share nine times in ten, but another choice of orbitals often changes a share by 10 to 60% of itself, and typically moves a centre by 0.1 eV, or by 0.3 for an early metal's d and 0.7 for a metal's p."}, "notes": ["Our DFT code projects the states on free atoms' orbitals, made orthogonal by Löwdin's method, and our own script averages over energy, so counts and shares are approximate.", "A shell's centre is the mean energy of the middle 80% of its filled states, over all its element's atoms, and its marks are the means around their 10% and 90% points. Its count includes its share of the bonds, so a formally empty shell has one too.", "Energies are from the Fermi level, and states are counted down to −17 eV. A shell may have gaps between its marks, so its centre is a mean and needn't be a level. Weight in a distant band can pull a mark far out, and the centre too.", "Densities of states are of both spins, and are converged to about 5%, except beside narrow peaks and in dips. Those at the Fermi level are averaged over about 0.1 eV, so beside a steep edge they take in its tail.", "The rest of the states lies in shells that aren't named, such as most elements' outer s, or in no orbital, as between the atoms. Most metals' empty p shells aren't projected on, so their neighbours' counts and shares take in part of that weight.", "These states are calculated without spin–orbit coupling, which would split W 5d.", "The remaining notes are on the crystal's structure and ground state.", "Without a U, r²SCAN+rVV10 can turn an insulating sulfide or selenide with moments into a metal, as r²SCAN did GaV₄S₈ in our tests, though most such metals had no gap in HSE06 either.", "r²SCAN+rVV10 can give a metal moments that are too large, or that the real one lacks, and can choose the wrong order."], "structure": {"cell": {"a": 15.249, "b": 3.202, "c": 7.059, "beta": 110.01}, "sites": [["V", "4i", 0.3432, 0, 0.6894], ["W", "2a", 0, 0, 0], ["S", "4i", 0.1673, 0, 0.0799], ["S", "4i", 0.1734, 0, 0.5682], ["S", "4i", 0.5013, 0, 0.7452]], "relaxed_in": "r²SCAN+rVV10", "starting_structure": "a calculated one from the Alexandria database"}, "values": {"filled_shells": {"V 3d": {"electrons_per_atom": 3.8, "centre_eV": -2.74, "lower_mark_eV": -6.9, "upper_mark_eV": -0.4}, "W 5d": {"electrons_per_atom": 4.9, "centre_eV": null, "lower_mark_eV": null, "upper_mark_eV": -0.6}, "S 3p": {"electrons_per_atom": 4.4, "centre_eV": -3.57, "lower_mark_eV": -5.8, "upper_mark_eV": -1.3}}, "states_at_the_fermi_level_per_eV_per_atom": 0.23, "mean_states_per_eV_per_atom_in_ranges_from_the_fermi_level": {"−1.5 to 0 eV": 0.49, "−0.3 to 0 eV": 0.36, "0 to 0.3 eV": 0.34, "0 to 1.5 eV": 0.58}, "shares_at_the_fermi_level_percent": {"V 3d": 47, "S 3p": 33, "W 5d": 18, "the rest": 3}, "states_at_the_fermi_level_per_eV_per_atom_of_its_element": {"V 3d": 0.49, "W 5d": 0.37, "S 3p": 0.11}}, "ground_state": {"method": "r²SCAN+rVV10", "program": "our DFT code", "energy_above_hull_meV_per_atom": 117, "magnetic_order": "antiferromagnetic"}, "notes_on_the_results": {"notes": ["Part of W 5d lies far down, among the s bands, which pull its lower mark down to −9.4 eV, and can pull its centre too, which comes out at −3.83 eV, so neither is given as a value.", "Within 1.5 eV of the Fermi level the density of states, per eV and atom and averaged over about 0.1 eV, is highest (0.88) at +1.05 eV. Within 1.5 eV of the Fermi level it is lowest (0.23) at the Fermi level."]}, "run_times": {"this_property": ["Our DFT code, r²SCAN+rVV10 single point with density of states (18 atoms, 11×11×11 k-mesh, 21×21×21 k-mesh for the density of states, spin-polarised): 13 min on 16 vCPUs (Intel Xeon)."]}}